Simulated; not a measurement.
{"formula": "Ba2Tb2Cu2Ti2O11", "space_group": "P4/mmm", "property": "refractive index and optical absorption", "method": {"name": "r²SCAN by independent particles, moved to HSE06's gap, without excitons, local fields, phonons or spin–orbit coupling", "program": "our DFT code", "known_error": "We have no test on magnets or with 4f electrons held in the core, and in our tests on 54 other crystals with direct gaps over 1.2 eV, it missed the refractive index measured below the gap by 3% on average."}, "notes": ["The onsets share the error of HSE06's gap. In our tests on nine magnetic oxides of copper, HSE06's gap was always wider than the measured one, by 1.4 eV on average.", "The remaining notes are on the crystal's structure and ground state.", "Tb is calculated as trivalent, with its 4f electrons held in the core, so their moment and levels are left out. Its PAW file is pslibrary's, regenerated with an added f projector that was set by agreement with VASP.", "Tb's filled 4f level can really lie above the anions' bands, and narrow the gap greatly.", "r²SCAN can choose the wrong magnetic order, or give one to a crystal that really has none."], "caution": "Some of these results are doubtful; see the notes after them.", "structure": {"cell": {"a": 3.873, "c": 15.694}, "sites": [["Ba", "2g", 0, 0, 0.2683], ["Tb", "1a", 0, 0, 0], ["Tb", "1b", 0, 0, 0.5], ["Cu", "2h", 0.5, 0.5, 0.3984], ["Ti", "2h", 0.5, 0.5, 0.125], ["O", "1c", 0.5, 0.5, 0], ["O", "2h", 0.5, 0.5, 0.2432], ["O", "4i", 0, 0.5, 0.1103], ["O", "4i", 0, 0.5, 0.4083]], "relaxed_in": "r²SCAN", "starting_structure": "a calculated one from the Materials Project"}, "values": {"refractive_index_at_long_wavelengths": 2.23, "electronic_permittivity": 4.99, "refractive_index_at_589_nm": 2.35, "refractive_index_at_589_nm_by_polarisation": {"across c": 2.45, "along c": 2.14}, "birefringence_at_long_wavelengths": 0.209, "birefringence_at_589_nm": 0.307, "abbe_number": 12, "onset_of_direct_absorption_at_1_per_μm_eV": 3.39, "onset_above_band_gap_eV": 0.62, "onset_of_direct_absorption_at_10_per_μm_eV": 3.44, "direct_absorption_at_589_nm_per_μm": 0, "efficiency_of_an_ideal_solar_cell_0.5_μm_thick_by_direct_absorption_percent": 1.4}, "ground_state": {"method": "r²SCAN", "program": "our DFT code", "energy_above_hull_meV_per_atom": 38, "magnetic_order_without_4f_moments": "antiferromagnetic"}, "notes_on_the_results": {"notes": ["Every transition is moved up by 2.16 eV, which makes the least direct gap 3.37 eV, as in HSE06. The band gap in HSE06 is 2.77 eV, and without phonons nothing is absorbed between the two.", "The transition across r²SCAN's least direct gap is weak: its Kane energy 2|p|²/m is 0.02 eV, as a mean over polarisations (0.02 across c and 0.00 along c). Several states lie at each end, and the Kane energy is summed over those at one end. The first transition at that point whose mean Kane energy is 1 eV or more lies 1.55 eV higher. But absorption is strong just above that gap, so the transition across the least direct gap doesn't describe the edge.", "The polarisations' onsets lie close together: their spread, from where one reaches 1 per μm to where all do, is 0.04 eV.", "Up to 10 eV, the mean ε₂, smoothed, has peaks of 8.7 at 3.5 eV, 5.2 at 7.2 eV and 4.8 at 8.3 eV.", "Sunlight (AM1.5G) offers 3.3 mA/cm² above the band gap of 2.77 eV, of which a film 500 nm thick on a mirror, with no reflection at its front, absorbs 0.6 by direct transitions. With only the radiative loss of a perfect absorber with that gap, a film's efficiency would be 1.4%. With so indirect a gap a real film also absorbs with a phonon's help, as silicon does, and could be far more efficient. That is as uncertain as the absorption near the edge.", "The shift exceeds the gap that it corrects, so the strength of the absorption near the edge is uncertain. Where that absorption is strong, the index is uncertain too, even at long wavelengths. In a magnet one shift for all transitions is crude, and those within an ion's own shell, which colour many such crystals, are missing. The 4f electrons of Tb are held in the core, so every transition from or to them is missing, and the real crystal can absorb light below these onsets.", "The remaining notes are on the crystal's structure and ground state.", "Without a U, the gap in r²SCAN of a compound with moments on an open d shell can be several times too narrow."]}, "run_times": {"this_property": ["Our DFT code, HSE06 single point with band energies, 2 runs (38 atoms, 16 k-points, bands at 3 k-points, spin-polarised): 6.8 to 8.1 min each on 32 vCPUs (AMD EPYC).", "Our DFT code, PBEsol+U single point, 2 runs (38 atoms, 9 k-points, spin-polarised): 31 to 35 s each on 4 vCPUs (AMD EPYC).", "Our DFT code, PBEsol+U search for the lowest filling of the orbitals (38 atoms, 9 k-points, spin-polarised, light settings): 29 s on 4 vCPUs (AMD EPYC).", "Our DFT code, r²SCAN single point with independent-particle optics, 2 runs (38 atoms, 100 k-points, spin-polarised): 45 s (1 k-point for the optics, 108 empty bands) and 36 min (165 empty bands) on 16 vCPUs (AMD EPYC).", "Together these used 18 vCPU-hours."]}}